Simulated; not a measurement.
{"formula": "Rb2FeBr4", "space_group": "P-1", "property": "Bader charges", "method": {"name": "r²SCAN+U+rVV10 (U = 2.5 eV on Fe), with Bader's analysis of the density", "program": "our DFT code", "known_error": "In our tests on over 100 crystals, our DFT code's and VASP's mean charges of an element differed by 0.01 e in the median, and by about 0.3 e at most, in perchlorates, where our DFT code's match a calculation with all the electrons."}, "notes": ["A Bader charge is not an oxidation state: in a salt it's usually smaller, and in an alloy it also counts how the atoms share the space.", "Our own script averages the atoms' charges, and gives any maximum of the density on a bond between two like atoms of a non-metal or metalloid to those atoms.", "The remaining notes are on the crystal's structure and ground state.", "In our tests on five chlorides and bromides, the gap in r²SCAN with a U was up to 1.5 eV too narrow.", "r²SCAN+U+rVV10 can choose the wrong magnetic order, or give one to a crystal that really has none.", "With a U, an order of the d orbitals can distort a crystal far more than it really does."], "values": {"mean_charges_e": {"Rb": 0.86, "Fe": 1.17, "Br": -0.72}, "mean_basin_volumes_Å3": {"Rb": 28.9, "Fe": 14.2, "Br": 42.2}}, "structure": {"cell": {"a": 7.102, "b": 7.474, "c": 9.741, "alpha": 89.46, "beta": 69.56, "gamma": 89.68}, "sites": [["Rb", "2i", 0.1952, 0.2448, 0.4629], ["Rb", "2i", 0.2992, 0.2526, 0.9147], ["Fe", "2i", 0.2059, 0.7478, 0.7153], ["Br", "2i", 0.0219, 0.9939, 0.2185], ["Br", "2i", 0.0234, 0.5079, 0.2247], ["Br", "2i", 0.3687, 0.7484, 0.4458], ["Br", "2i", 0.4211, 0.7537, 0.8623]], "relaxed_in": "r²SCAN+U+rVV10 (U = 2.5 eV on Fe)", "starting_structure": "a calculated one from the Alexandria database"}, "ground_state": {"method": "r²SCAN+U+rVV10", "program": "our DFT code", "energy_above_hull_meV_per_atom": 11, "magnetic_order": "antiferromagnetic"}, "notes_on_the_results": {"notes": ["The remaining notes are on the crystal's structure and ground state.", "The crystal's relaxation began in space group P2_1/m with 14 atoms in the primitive cell, and didn't keep that symmetry."]}, "run_times": {"this_property": ["Our DFT code, r²SCAN+U+rVV10 single point with Bader charges (28 atoms, 60 k-points, spin-polarised): 3.3 min on 16 vCPUs (Intel Xeon)."]}}